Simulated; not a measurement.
{"material": "amorphous Dy₀.₈Ta₀.₂O₁.₇ on GaN", "family": "amorphous insulators on GaN and silicon carbide", "design": {"channel": "GaN", "host": "Dy", "guest": "Ta", "share": 0.2, "nitrogen": 0}, "what": "one cell of amorphous Dy₀.₈Ta₀.₂O₁.₇", "formula": "Dy29Ta7O61", "method": "Quenched from the melt with the learned potential PET-MAD, which also gave the vibrations, and relaxed with its cell in r²SCAN (our DFT code). The gap with vibrations is from one snapshot, so its difference from the gap at rest is noisy. A gap is at Γ. It passes over one filled level for every 20 anions, and up to as many empty ones that are spread over fewer than ten atoms. The optical permittivity is from r²SCAN in VASP.", "check_against_measurements": {"summary": "Barriers for holes were compared with 18 photoemission values from three groups, mostly of simple oxides on GaN. A change of insulator within one group's values was 0.63 eV off, against 1.03 eV for predicting no change, but among the metal oxides alone it was hardly better than predicting no change. Barriers for electrons failed the same check (1.6 eV off, no better than no change), and oxynitrides, the interface's own dipole and the other properties are unchecked.", "properties": {"barrier for holes": {"bar": "missed, with an error in a change of 0.63 eV, where 0.5 was allowed and predicting no change gives 1.03", "least_change_taken_as_resolved": "0.65 eV"}}, "failed": {"barrier for electrons": "an error in a change of 1.63 eV, against a bar of 0.50 and 1.60 for predicting no change"}}, "known_limit": "Against 12 measured cases on GaN and SiC, ten of this method's conduction edges were within about 0.8 eV, as often high as low. MgO's was about 3 eV too low, and that of an oxide of Al and Ti 1.5 eV too high. So a change in the barrier for electrons between insulators was no better than predicting none. Where our DFT code holds a lanthanide's 4f shell in the core, it uses pslibrary's PAW files with an added f projector. That projector was set by agreement with VASP, so a repeat in VASP isn't wholly independent.", "caveats": ["The learned potential treated Dy as Y. DFT has Dy with its 4f shell in the core, so the edges leave out any 4f levels.", "By our own rule, a cell is partly crystallised if its cations' strongest Bragg peak is over half a perfect crystal's. Glassy ones have 0.15 to 0.4 of it, and some lie between.", "The hybrid's gaps of these glasses can miss those of real films by about 2 eV either way. Silica's is 9.9 eV against a measured 8.9 (Afanas'ev and Stesmans, 2000), and MgO's barriers on GaN are 2.3 eV for holes and 0.1 for electrons, against a measured 1.2 and 2.8 (Supardan and colleagues, 2019)."], "quench_ps": 13.8, "partly_crystallised": false, "density_g_cm3": 8.322, "optical_permittivity_zz": 3.939, "gap_ev": {"r2scan": 4.06, "hse06": 5.097, "dielectric_dependent_pbe0": 5.876, "dielectric_dependent_pbe0_with_vibrations": 5.769}, "cations": {"Dy": {"anions_around": 6.552, "median_bond_angstrom": 2.29}, "Ta": {"anions_around": 5.857, "median_bond_angstrom": 1.979}}, "largest_force_left_ev_angstrom": 0.052, "structure_from_learned_potential": {"lattice_angstrom": [[11.159, 0.0, 0.0], [0.0, 11.159, 0.0], [0.0, 0.0, 11.159]], "sites_fractional": [["O", 0.0203, 0.6172, 0.9577], ["Dy", 0.0061, 0.7227, 0.2361], ["O", 0.8084, 0.1416, 0.8412], ["O", 0.8033, 0.6501, 0.8], ["Dy", 0.1716, 0.2627, 0.5866], ["O", 0.326, 0.3827, 0.6666], ["O", 0.1611, 0.9253, 0.5323], ["Ta", 0.058, 0.7798, 0.5245], ["O", 0.649, 0.5355, 0.242], ["O", 0.7114, 0.8813, 0.0568], ["O", 0.2246, 0.809, 0.9197], ["O", 0.205, 0.69, 0.1567], ["O", 0.2515, 0.5835, 0.9129], ["O", 0.3263, 0.1385, 0.5906], ["Dy", 0.048, 0.4567, 0.387], ["Dy", 0.5977, 0.9374, 0.4326], ["O", 0.869, 0.3796, 0.8502], ["O", 0.1241, 0.1541, 0.4289], ["Dy", 0.1269, 0.957, 0.7382], ["Ta", 0.8147, 0.3241, 0.47], ["O", 0.9873, 0.869, 0.0961], ["O", 0.5768, 0.6319, 0.0061], ["Dy", 0.6033, 0.6344, 0.8092], ["Dy", 0.9498, 0.0341, 0.4719], ["Dy", 0.7043, 0.0569, 0.7033], ["O", 0.9734, 0.3669, 0.5568], ["O", 0.5101, 0.1266, 0.1097], ["O", 0.952, 0.0477, 0.287], ["O", 0.1115, 0.5327, 0.7325], ["O", 0.6437, 0.7661, 0.358], ["O", 0.6868, 0.0507, 0.2701], ["O", 0.9547, 0.1608, 0.0683], ["Dy", 0.5233, 0.396, 0.6385], ["Dy", 0.6976, 0.293, 0.8864], ["O", 0.2209, 0.4198, 0.4641], ["Ta", 0.1244, 0.6809, 0.8403], ["Dy", 0.185, 0.9083, 0.0944], ["O", 0.1445, 0.3311, 0.9619], ["O", 0.4128, 0.8728, 0.3882], ["Dy", 0.0659, 0.1957, 0.2299], ["Ta", 0.3356, 0.7577, 0.2856], ["O", 0.7614, 0.8795, 0.798], ["O", 0.0951, 0.6444, 0.4306], ["O", 0.0097, 0.5237, 0.2074], ["O", 0.6841, 0.2907, 0.3558], ["Dy", 0.5467, 0.4585, 0.0916], ["Ta", 0.4247, 0.1147, 0.7347], ["O", 0.9605, 0.8342, 0.4002], ["O", 0.4279, 0.6273, 0.2033], ["O", 0.7561, 0.9254, 0.5551], ["Dy", 0.8674, 0.7625, 0.9593], ["Dy", 0.3347, 0.2371, 0.0883], ["Dy", 0.9856, 0.227, 0.8876], ["O", 0.3201, 0.6489, 0.4114], ["O", 0.4663, 0.3218, 0.2284], ["Ta", 0.8104, 0.7939, 0.664], ["O", 0.3994, 0.8549, 0.1243], ["Dy", 0.5394, 0.9539, 0.9986], ["Dy", 0.908, 0.4974, 0.7048], ["O", 0.9226, 0.3082, 0.3238], ["Dy", 0.8201, 0.4556, 0.2005], ["O", 0.1939, 0.747, 0.6712], ["Dy", 0.1517, 0.4956, 0.0783], ["Dy", 0.6604, 0.5871, 0.4411], ["O", 0.5663, 0.2128, 0.6791], ["Dy", 0.3795, 0.6942, 0.0083], ["Dy", 0.2831, 0.0294, 0.413], ["O", 0.5721, 0.4392, 0.8302], ["Dy", 0.65, 0.7218, 0.1727], ["Dy", 0.8458, 0.0169, 0.1379], ["Dy", 0.362, 0.4601, 0.3287], ["O", 0.9386, 0.6792, 0.6097], ["O", 0.4766, 0.1117, 0.3745], ["O", 0.5142, 0.9717, 0.6242], ["O", 0.2225, 0.0924, 0.1557], ["Dy", 0.2902, 0.3989, 0.8523], ["O", 0.6735, 0.7045, 0.6123], ["O", 0.4367, 0.6224, 0.688], ["Dy", 0.2717, 0.5653, 0.5919], ["O", 0.496, 0.4796, 0.4673], ["O", 0.364, 0.4288, 0.0342], ["O", 0.5573, 0.0619, 0.8454], ["O", 0.0858, 0.1476, 0.733], ["Dy", 0.4056, 0.8233, 0.6976], ["O", 0.3664, 0.2123, 0.8652], ["O", 0.963, 0.9007, 0.629], ["O", 0.8367, 0.5036, 0.3979], ["O", 0.0124, 0.8148, 0.8325], ["O", 0.1997, 0.8695, 0.2907], ["O", 0.3199, 0.9817, 0.7764], ["O", 0.8162, 0.1697, 0.5411], ["Ta", 0.5755, 0.1824, 0.2644], ["O", 0.7293, 0.4219, 0.589], ["O", 0.4888, 0.7992, 0.8689], ["O", 0.2021, 0.359, 0.2216], ["O", 0.8339, 0.6674, 0.1393], ["O", 0.7006, 0.3405, 0.0756]]}, "structure_after_r2scan": {"lattice_angstrom": [[11.061, -0.251, 0.038], [-0.251, 11.394, -0.187], [0.038, -0.187, 11.02]], "sites_fractional": [["O", 0.0245, 0.6227, 0.9593], ["Dy", 0.0155, 0.7199, 0.2311], ["O", 0.8022, 0.1524, 0.854], ["O", 0.798, 0.6484, 0.7957], ["Dy", 0.1749, 0.2724, 0.5872], ["O", 0.3124, 0.4083, 0.6693], ["O", 0.1492, 0.9403, 0.5268], ["Ta", 0.0533, 0.782, 0.5213], ["O", 0.6476, 0.5308, 0.2454], ["O", 0.7209, 0.8672, 0.064], ["O", 0.249, 0.8024, 0.9124], ["O", 0.2145, 0.678, 0.1523], ["O", 0.2513, 0.5767, 0.9011], ["O", 0.3597, 0.1914, 0.6197], ["Dy", 0.0507, 0.4576, 0.3815], ["Dy", 0.5903, 0.9332, 0.4371], ["O", 0.888, 0.383, 0.8328], ["O", 0.13, 0.1565, 0.4294], ["Dy", 0.1178, 0.9611, 0.7341], ["Ta", 0.8142, 0.3164, 0.4686], ["O", 0.9952, 0.866, 0.0995], ["O", 0.5813, 0.6185, 0.0028], ["Dy", 0.5911, 0.6308, 0.8], ["Dy", 0.9584, 0.0359, 0.483], ["Dy", 0.7035, 0.0478, 0.7197], ["O", 0.9752, 0.3671, 0.5506], ["O", 0.4926, 0.1215, 0.111], ["O", 0.9381, 0.0547, 0.2965], ["O", 0.0976, 0.562, 0.713], ["O", 0.6381, 0.7623, 0.3668], ["O", 0.6657, 0.0394, 0.2555], ["O", 0.9806, 0.1402, 0.0577], ["Dy", 0.5026, 0.3559, 0.616], ["Dy", 0.7061, 0.3131, 0.8574], ["O", 0.2238, 0.4212, 0.4576], ["Ta", 0.1289, 0.6843, 0.8392], ["Dy", 0.195, 0.9082, 0.0875], ["O", 0.162, 0.3261, 0.9482], ["O", 0.4036, 0.8742, 0.3891], ["Dy", 0.0639, 0.1947, 0.2353], ["Ta", 0.3369, 0.7529, 0.2827], ["O", 0.7689, 0.878, 0.8074], ["O", 0.0933, 0.6474, 0.4283], ["O", 0.0123, 0.5226, 0.2026], ["O", 0.6794, 0.2788, 0.3541], ["Dy", 0.5534, 0.4529, 0.0919], ["Ta", 0.4339, 0.1155, 0.7539], ["O", 0.9645, 0.8356, 0.3934], ["O", 0.4444, 0.6418, 0.2048], ["O", 0.7455, 0.9198, 0.564], ["Dy", 0.8679, 0.7546, 0.9606], ["Dy", 0.3277, 0.2378, 0.0902], ["Dy", 0.9894, 0.2284, 0.88], ["O", 0.3212, 0.6434, 0.404], ["O", 0.4645, 0.3149, 0.2276], ["Ta", 0.8016, 0.7924, 0.6645], ["O", 0.3977, 0.8539, 0.1258], ["Dy", 0.5498, 0.9488, 0.0212], ["Dy", 0.905, 0.5053, 0.6899], ["O", 0.9202, 0.31, 0.3147], ["Dy", 0.8226, 0.4574, 0.2004], ["O", 0.1903, 0.7673, 0.6656], ["Dy", 0.1509, 0.4896, 0.0662], ["Dy", 0.6586, 0.5816, 0.445], ["O", 0.5893, 0.2088, 0.708], ["Dy", 0.385, 0.6839, 0.0118], ["Dy", 0.2702, 0.0217, 0.3828], ["O", 0.5412, 0.4372, 0.8078], ["Dy", 0.654, 0.715, 0.1781], ["Dy", 0.8567, 0.0071, 0.1338], ["Dy", 0.3615, 0.4624, 0.3181], ["O", 0.9214, 0.6841, 0.5932], ["O", 0.4646, 0.1087, 0.3832], ["O", 0.5032, 0.9785, 0.6333], ["O", 0.2289, 0.0863, 0.1794], ["Dy", 0.3308, 0.4036, 0.8585], ["O", 0.6627, 0.6988, 0.6147], ["O", 0.4217, 0.6507, 0.6944], ["Dy", 0.2715, 0.5778, 0.5893], ["O", 0.4918, 0.4729, 0.4669], ["O", 0.359, 0.4473, 0.0592], ["O", 0.5518, 0.0407, 0.8575], ["O", 0.072, 0.1459, 0.715], ["Dy", 0.3947, 0.8356, 0.7332], ["O", 0.392, 0.2221, 0.8881], ["O", 0.9556, 0.8962, 0.631], ["O", 0.8339, 0.4965, 0.403], ["O", 0.0228, 0.8182, 0.8427], ["O", 0.1955, 0.8606, 0.2796], ["O", 0.3036, 0.0039, 0.7886], ["O", 0.817, 0.1667, 0.5375], ["Ta", 0.563, 0.1719, 0.2662], ["O", 0.7239, 0.4061, 0.5917], ["O", 0.5012, 0.7962, 0.8872], ["O", 0.1923, 0.357, 0.2175], ["O", 0.8373, 0.6609, 0.1431], ["O", 0.7111, 0.3571, 0.0523]]}, "run_times": ["r²SCAN and HSE06 on the channel's crystal in our DFT code (4 atoms): 11 s on 16 vCPUs (Intel Xeon).", "melt, quench and vibrations of the glass with PET-MAD, 6 runs (97 atoms): 867 to 1,412 s each on 4 vCPUs (Intel Xeon).", "r²SCAN relaxation of the glass in our DFT code, 6 runs (97 atoms): 192 to 1,013 s each on 16 vCPUs (Intel Xeon).", "levels of the glass in our DFT code, once with HSE06 and twice with dielectric-dependent PBE0, 6 runs (97 atoms): 287 to 488 s each on 16 vCPUs (Intel Xeon).", "melt and quench of the insulator on the channel with PET-MAD, 10 runs (285 atoms): 912 to 1,509 s each on 16 vCPUs (AMD EPYC, Intel Xeon).", "r²SCAN relaxation of the stack in our DFT code, 10 runs (375 atoms): 426 to 1,205 s each on 16 vCPUs (Intel Xeon)."]}